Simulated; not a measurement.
{"formula": "LaAlO3", "space_group": "R-3c", "property": "a dopant's or impurity's charge states, levels and formation energy", "of": {"defect": "B on Al's site"}, "series": ["Guests on Al's site in LaAlO3 (R-3c)", "B on Al's site in different crystals"], "results": {"r²SCAN": {"method": {"name": "r²SCAN supercell at one k-point, searched from several starting structures in PBEsol, corrected for its size, and set against HSE06's band edges", "program": "VASP 6.6.1 for the supercells and the alignment of the band edges, and our DFT code for the host's permittivities, gap in HSE06 and competing phases, with our own scripts for the search, the relaxations and the size correction", "known_error": "As it's run here, against 16 measured levels of s and p elements on a site (12 in Si or Ge), this method was 0.09 eV off on average, or 7% of the gap (34% at worst), where guessing mid-gap is 31% off. That passed our mark. It gave no value for 2 more. The tests of the method as it's run here weren't blind: the calculation, and our rules for which values count, were refined after results on those cases had been seen, though nothing was fitted to them. Formation energies were checked only for 8 interstitial 3d metals in Si, and were 0.43 eV (16%) from measured ones on average, and mostly too low.", "formation_energies": "They are VASP's, all lowered by 0.14 eV, which is our DFT code's difference from it on single points at a charge of 0, each with its own elements. That is because VASP's PAW files here are lighter."}, "values": {"host_band_gap_in_HSE06_eV": 5.32, "stable_charges": null, "transition_levels": [{"charges": "+4/+3", "above_valence_band_eV": null, "below_conduction_band_eV": null}], "formation_energy_with_fermi_level_at_valence_band_top_eV": {"+4": -0.55, "+3": null}, "formation_energy_with_fermi_level_in_mid_gap_eV": null, "growth_for_these_energies": {"favours_the_defect": "most", "chemical_potentials_from_elements_at_0_K_eV": {"B": -5.8, "Al": -7.18}, "in_equilibrium_with": ["solid LaBO₃ from the Materials Project"]}}, "bader_charges": {"method": "Bader's partition of r²SCAN's density in our DFT code, on VASP's structures and spins, in units of e. They are usually much smaller than formal charges.", "by_the_cell's_charge": {"+4": {"guest": 2.43, "atom_that_it_replaces": 2.6, "nearest_neighbours": [{"element": "O", "count": 4, "mean_charge": -1.39, "in_the_perfect_crystal": -1.58}]}, "+2": {"guest": 2.42, "atom_that_it_replaces": 2.6, "nearest_neighbours": [{"element": "O", "count": 4, "mean_charge": -1.39, "in_the_perfect_crystal": -1.58}]}, "0": {"guest": 2.41, "atom_that_it_replaces": 2.6, "nearest_neighbours": [{"element": "O", "count": 3, "mean_charge": -1.61, "in_the_perfect_crystal": -1.58}]}}}, "second_code": {"method": "Our DFT code repeated the stable states in r²SCAN as single points on VASP's structures and spins, with its own PAW files and its own energies of the elements. It then searched each for a lower electronic state, with the spin free and the atoms held. The structures, the band edges, any change in a larger supercell and any hydrogen-like estimate are taken from the first calculation, so those aren't checked. For a localised carrier only the closed shell at its structure was repeated, since its energy is taken from that.", "search_by_charge": {"+4": "It found no state more than 0.05 eV lower.", "+2": "It found no state more than 0.05 eV lower.", "0": "It found no state more than 0.05 eV lower."}}}, "HSE06": {"method": {"name": "HSE06 supercell at one k-point, with the atoms relaxed from where r²SCAN left them after a search in PBEsol, and corrected for its size", "program": "Our DFT code, after the semilocal runs in VASP 6.6.1, with our own scripts for the search, the relaxations and the size correction", "known_error": "As it's run here, against 18 measured levels of s and p elements on a site (13 in Si or Ge), this method was 0.08 eV off on average, or 9% of the gap (36% at worst), and mostly too high, where guessing mid-gap is 32% off. That passed our mark. The tests of the method as it's run here weren't blind: the calculation, and our rules for which values count, were refined after results on those cases had been seen, though nothing was fitted to them."}, "values": {"host_band_gap_eV": 5.48, "stable_charges": null, "transition_levels": [{"charges": "+4/+2", "above_valence_band_eV": null, "below_conduction_band_eV": null}, {"charges": "+2/0", "above_valence_band_eV": null, "below_conduction_band_eV": null}]}}, "DD-RSH-CAM": {"method": {"name": "DD-RSH-CAM supercell at one k-point, with the atoms relaxed from where r²SCAN left them after a search in PBEsol, and corrected for its size", "program": "Our DFT code, after the semilocal runs in VASP 6.6.1, with our own scripts for the search, the relaxations and the size correction", "known_error": "As it's run here, against 16 measured levels of s and p elements on a site (13 in Si or Ge), this method was 0.10 eV off on average, or 10% of the gap (42% at worst), and mostly too high, where guessing mid-gap is 31% off. That passed our mark. It gave no value for 2 more. The tests of the method as it's run here weren't blind: the calculation, and our rules for which values count, were refined after results on those cases had been seen, though nothing was fitted to them."}, "values": {"host_band_gap_eV": 6.42, "stable_charges": [4, 2, 0], "further_charges_may_be_stable": true, "transition_levels": [{"charges": "+4/+2", "above_valence_band_eV": 1.61, "below_conduction_band_eV": 4.8}, {"charges": "+2/0", "above_valence_band_eV": 1.81, "below_conduction_band_eV": 4.61}]}}}, "explaining_quantities": {"about": "These are for the first supercell, and the charges that came out stable, except those whose energy is only an estimate. Each functional relaxes from the last one's structure, and stops once it's predicted to gain under 8 meV more (16 in r²SCAN, after its first step), so distances may be a few hundredths of an Å off its own minimum, or still the last one's. One k-point can split bonds that should be equal, by as much as 6% for a soft centre in a narrow gap, and so a splitting of that size doesn't show a real distortion. A guest's move off its site may be false too. Orbitals are Kohn–Sham ones at the supercell's one k-point, which misses the band edges, and count from that functional's own valence-band top with no correction for the cell's charge, so they aren't transition levels. The nearest atoms needn't all be bonded.", "host_band_edges_on_r²SCAN's_structure_with_the_mean_potentials_aligned": {"r²SCAN": {"valence_band_top_eV": 0.0, "conduction_band_bottom_eV": 4.39}, "HSE06": {"valence_band_top_eV": -0.78, "conduction_band_bottom_eV": 4.54}}, "host_static_permittivity_in_r²SCAN_principal_values": [26.1, 26.1, 29.2], "r²SCAN": {"moments_and_shares": "within VASP's atomic spheres", "nearest_atoms_of_the_replaced_atom_Å": {"O": [1.9, 1.9, 1.9, 1.9, 1.9, 1.9]}, "by_charge": {"+4": {"is_settled": false, "nearest_atoms_Å": {"O": [1.48, 1.49, 1.56, 2.34], "La": [2.81]}, "guest_off_its_site_Å": 0.61, "largest_move_of_a_host_atom_Å": 1.5, "the_cell's_moment_μB": 0, "highest_filled_orbital": {"eV": -0.15, "percent_on_the_guest": 0}, "lowest_empty_orbital": {"eV": 3.2, "percent_on_the_guest": 0}}, "+2": {"is_settled": false, "nearest_atoms_Å": {"O": [1.48, 1.48, 1.56, 2.34, 2.68]}, "guest_off_its_site_Å": 0.68, "largest_move_of_a_host_atom_Å": 1.35, "the_cell's_moment_μB": 0, "highest_filled_orbital": {"eV": 0.05, "percent_on_the_guest": 0}, "lowest_empty_orbital": {"eV": 3.81, "percent_on_the_guest": 0}}, "+1": {"is_settled": false, "nearest_atoms_Å": {"O": [1.39, 1.39, 1.4, 2.63, 2.67], "La": [2.67]}, "guest_off_its_site_Å": 0.91, "largest_move_of_a_host_atom_Å": 0.28, "percent_of_the_trapped_carrier_on_the_guest": 0}, "0": {"is_settled": false, "nearest_atoms_Å": {"O": [1.39, 1.4, 1.4, 2.64, 2.66, 2.66]}, "largest_move_of_a_host_atom_Å": 0.27, "the_cell's_moment_μB": 0, "highest_filled_orbital": {"eV": 0.14, "percent_on_the_guest": 0}, "lowest_empty_orbital": {"eV": 4.69, "percent_on_the_guest": 0}}}}, "HSE06": {"moments_and_shares": "Hirshfeld's and Voronoi's, in our DFT code", "nearest_atoms_of_the_replaced_atom_Å": {"O": [1.9, 1.9, 1.91, 1.91, 1.91, 1.91]}, "by_charge": {"+4": {"is_settled": false, "nearest_atoms_Å": {"O": [1.47, 1.48, 1.56, 2.33], "La": [2.82]}, "guest_off_its_site_Å": 0.61, "largest_move_of_a_host_atom_Å": 1.53, "the_cell's_moment_μB": 0, "highest_filled_orbital": {"eV": -0.13, "percent_on_the_guest": 0}, "lowest_empty_orbital": {"eV": 5.26, "percent_on_the_guest": 0}}, "+2": {"is_settled": false, "nearest_atoms_Å": {"O": [1.47, 1.56, 2.33, 2.7]}, "guest_off_its_site_Å": 0.68, "largest_move_of_a_host_atom_Å": 1.4, "the_cell's_moment_μB": 0, "highest_filled_orbital": {"eV": 0.08, "percent_on_the_guest": 0}, "lowest_empty_orbital": {"eV": 5.59, "percent_on_the_guest": 1}}, "0": {"is_settled": false, "nearest_atoms_Å": {"O": [1.39, 1.39, 1.39, 2.66, 2.68], "La": [2.67]}, "guest_off_its_site_Å": 0.9, "largest_move_of_a_host_atom_Å": 0.27, "the_cell's_moment_μB": 0, "highest_filled_orbital": {"eV": 0.13, "percent_on_the_guest": 0}, "lowest_empty_orbital": {"eV": 5.84, "percent_on_the_guest": 0}}}}, "DD-RSH-CAM": {"moments_and_shares": "Hirshfeld's and Voronoi's, in our DFT code", "nearest_atoms_of_the_replaced_atom_Å": {"O": [1.9, 1.9, 1.9, 1.9, 1.91, 1.91]}, "by_charge": {"+4": {"nearest_atoms_Å": {"O": [1.44, 1.48, 1.55, 2.32], "La": [2.82]}, "guest_off_its_site_Å": 0.6, "largest_move_of_a_host_atom_Å": 1.55, "the_cell's_moment_μB": 0, "highest_filled_orbital": {"eV": -0.15, "percent_on_the_guest": 0}, "lowest_empty_orbital": {"eV": 6.52, "percent_on_the_guest": 0}}, "+2": {"nearest_atoms_Å": {"O": [1.47, 1.55, 2.33, 2.72]}, "guest_off_its_site_Å": 0.68, "largest_move_of_a_host_atom_Å": 1.43, "the_cell's_moment_μB": 0, "highest_filled_orbital": {"eV": 0.04, "percent_on_the_guest": 0}, "lowest_empty_orbital": {"eV": 6.72, "percent_on_the_guest": 0}}, "0": {"nearest_atoms_Å": {"O": [1.38, 1.38, 1.38, 2.68, 2.7], "La": [2.67]}, "guest_off_its_site_Å": 0.91, "largest_move_of_a_host_atom_Å": 0.28, "the_cell's_moment_μB": 0, "highest_filled_orbital": {"eV": 0.11, "percent_on_the_guest": 0}, "lowest_empty_orbital": {"eV": 6.87, "percent_on_the_guest": 0}}}}}, "structure": {"host": {"relaxed_in": "r²SCAN", "relaxed_by": "our DFT code", "cell": {"a": 5.369, "c": 13.111}, "sites": [["La", "6a", 0, 0, 0.25], ["Al", "6b", 0, 0, 0], ["O", "18e", 0.47, 0, 0.25]], "starting_structure": "a measured one from the Crystallography Open Database"}, "defect_in_r²SCAN": {"supercell_vectors_Å": [[-5.369, 3.1, 8.74], [-5.369, -3.1, -8.74], [0.0, -6.199, 8.74]], "the_16_nearest_atoms_from_the_guest_by_charge_Å": {"+4, not settled": [["O", -0.52, 0.52, -1.26], ["O", -0.9, -0.98, 0.64], ["O", 0.33, 1.12, 0.93], ["O", 1.38, -0.68, -0.25], ["O", 1.67, -1.21, 1.11], ["La", -2.32, 1.28, 0.95], ["O", -0.18, -2.02, -2.13], ["La", 0.44, 2.85, -1.29], ["La", 0.42, -0.31, 3.14], ["La", -2.39, -1.89, -1.23], ["Al", 0.44, 2.77, 2.0], ["Al", -2.24, 1.22, -2.41], ["Al", -2.21, -1.88, 1.98], ["La", 3.2, 1.23, 0.97], ["La", 0.45, -3.51, 0.92], ["La", 0.46, -0.23, -3.62]], "+2, not settled": [["O", 0.73, 1.05, 0.72], ["O", -0.78, -0.87, 0.91], ["O", -0.92, 0.57, -1.01], ["O", 0.99, -0.74, -0.95], ["O", 0.28, -2.01, -1.16], ["O", 1.88, -1.48, 1.2], ["La", -2.32, 1.19, 1.06], ["La", 0.49, 2.79, -1.19], ["La", 0.57, -0.45, 3.11], ["La", -2.27, -1.96, -1.16], ["Al", -2.23, 1.16, -2.27], ["Al", 0.5, 2.71, 2.1], ["La", 0.47, -0.47, -3.45], ["O", -0.87, 3.28, 0.96], ["La", 3.24, 1.1, 1.08], ["Al", -2.18, -1.97, 2.11]], "+1, not settled": [["O", 1.18, -0.18, -0.72], ["O", 0.08, 0.71, 1.2], ["O", -1.21, 0.04, -0.7], ["O", 1.19, -1.81, 1.5], ["La", -0.09, 2.52, -0.88], ["O", -0.28, -2.53, -0.82], ["O", -1.65, -1.38, 1.62], ["La", 2.63, 0.69, 1.42], ["La", -0.09, -0.89, -2.97], ["La", -2.84, 0.76, 1.38], ["Al", 2.58, 0.76, -1.89], ["O", 2.39, 2.23, -0.74], ["Al", -0.11, 2.31, 2.49], ["O", 1.14, 1.37, -2.91], ["Al", -2.82, 0.74, -1.91], ["La", 2.48, -2.39, -0.71]], "0, not settled": [["O", 1.19, -0.17, -0.71], ["O", 0.06, 0.72, 1.2], ["O", -1.19, 0.07, -0.74], ["O", 1.26, -1.75, 1.52], ["O", -0.25, -2.53, -0.77], ["O", -1.62, -1.46, 1.53], ["La", -0.09, 2.54, -0.85], ["La", 2.63, 0.7, 1.45], ["La", -0.09, -0.87, -2.97], ["La", -2.77, 0.68, 1.44], ["Al", 2.6, 0.79, -1.88], ["O", 2.39, 2.24, -0.7], ["O", 1.15, 1.4, -2.89], ["Al", -0.1, 2.34, 2.52], ["Al", -2.8, 0.78, -1.89], ["La", 2.49, -2.37, -0.69]]}}}, "notes": {"on all the methods": ["Charges from +4 to −2 were calculated, in a supercell of 80 atoms whose images lie 10.7 Å apart. There, at one mean-value k-point, away from Γ, VASP relaxed 75 defect structures with PBEsol, and then, with r²SCAN, the best at each charge that the defect held. A relaxation stops, often at its first step in the second functional, once it is predicted to gain under 4 meV more in the first or 8 meV in the second (16 after its first step), and that gain is counted. One that runs out of steps may have up to 50 meV left. The size correction (after Kumagai and Oba) uses a static permittivity of 26 to 29 by axis. Of the structures in PBEsol, 40 began from random distortions, at charges of +4, +3, +2 and 0, and 25 of these came to no usable end. Where PBEsol left other forms near the best there, the lowest few were relaxed in r²SCAN too. Last, five in PBEsol began from the best structure of a nearby charge. That stage, with its finds carried to nearby charges, lowered the first supercell's own state by 0.27 eV at +4.", "With r²SCAN, VASP also ran the states that are stable or nearly so in a larger supercell, of 200 atoms whose images lie 14.2 Å apart, but not every run there finished and came to rest. So they all keep the first cell's energies.", "Much of the conduction-band bottom lies on La, whose 4f levels r²SCAN misplaces, so the defect's levels are less sure than usual.", "An electron that might trap itself beside it wasn't sought.", "This B has no valence electron left to give once the defect's charge is 0, so at +2 and +4 the further holes are on the host's atoms.", "Only the nearest neighbours are listed, so longer bonds may be left out.", "Every value leaves out spin–orbit coupling, which in r²SCAN hardly changes the host's gap.", "The host was relaxed with its symmetry kept. On a coarser k-mesh that both codes took, VASP's gap with the supercell's PAW files differs from our DFT code's in HSE06 by +0.005 eV (+0.1%), and in DD-RSH-CAM by +0.012 eV (+0.2%).", "DD-RSH-CAM's share of exact exchange comes from the electronic permittivity in r²SCAN, and wasn't made self-consistent. Fitted to the screening in the random-phase approximation on r²SCAN's bands, its inverse range is 1.53 Å⁻¹.", "The search can still miss a lower structure. In 91 settled defects of a random sample, twelve further random starting structures at each charge that they held lowered the least energy at some Fermi level by over 0.1 eV in 11, in r²SCAN's first supercell. The median of those falls was 0.4 eV (17% of the gap), and the largest 1.9 eV. Counting unstable charges too, 27 of 424 states fell by over 0.1 eV. This record's values include no such further random structures.", "At a charge of +4, the stage with random starts replaced the search's earlier state, for a gain of under 0.5 eV. That earlier state didn't go on to any larger supercell or hybrid, where it could be the lower. ", "To scale any error here, 0.1 eV is 1.9% of this crystal's gap in HSE06. The tests and other runs of ours that the methods' notes cite mostly used earlier builds of the programs."], "on r²SCAN": ["Aligned by the mean electrostatic potential, HSE06's valence-band top lies 0.78 eV below r²SCAN's, and its conduction-band bottom 0.14 eV above r²SCAN's, whose gap is 4.39 eV with the supercell's settings. Unless it is said below, a deep level stays put while those edges move, so its depth changes by that edge's shift.", "The level (+4/+3) isn't settled: at a charge of +3, its electron might trap itself in so polar a crystal, and no distortion that would trap it was calculated. Whatever that state's energy, the charges +4 and +2 cross 0.74 eV above the valence-band top and 4.57 eV below the conduction-band bottom.", "At a charge of 0, it has 3 O at 1.40 Å, where Al had 6 O at 1.90 Å (of which 3 O are now 2.65 Å away), and lies 0.9 Å off the site. At a charge of +1 the defect has the localised hole. It is shared by two O, which close from 2.62 to 2.36 Å and hold 51% and 26% of its orbital.", "The following capture's numbers are only for information, and aren't settled, since the energy of one of its two charges isn't. At a charge of +1 the defect can capture an electron from the conduction-band bottom, which frees 4.34 eV. The atoms then move, by 2.8 amu^½ Å in mass-weighted distance, and give 1.16 eV to phonons, so the emission peaks at 3.18 eV. Of that relaxation, 0.39 eV is the correction for the cell's size, mostly for the ions' polarisation beyond it. The motion and its forces are only those within the cell. By the forces that set off that motion, the phonons' mean energy is 58 meV, and so the Huang–Rhys factor is 20. That makes the band 0.61 eV wide at half its height in the cold, and 0.68 eV at 300 K. The two states' parabolas cross 2.2 eV up, which is the classical barrier to capture without light. Any error in HSE06's gap passes into these energies.", "These further numbers aren't settled. A state at a charge of +3 isn't counted, since this method can't put a further, loosely held hole on the same footing as the trapped first one. If it is counted, then by r²SCAN's own states, at +4, +3, +2, +1 and 0, without the trapped one, (+4/+3) lies 0.66 eV above the valence-band top, and (+3/+2) lies 0.83 eV above the valence-band top.", "Whether a charge more negative than +3 is stable isn't known, since that turns on an energy that this method can't give.", "These numbers aren't settled, and are only for information. The charges that came out stable are +4, +2, +1 and 0. With the Fermi level at the valence-band top, the formation energy came out at 4.54 eV or less at a charge of +3, 0.94 eV at +2, 1.82 eV at +1 and 2.80 eV at 0. A bound isn't a run's energy, but that of the next charge with a weakly bound carrier added. A localised carrier's energy is from an orbital of the distorted cell without it, and moves with its band edge from r²SCAN to HSE06. Counted from the valence-band top, the runs put the level (+4/+2) at 0.74 eV, the level (+2/+1) at 0.89 eV and the level (+1/0) at 0.98 eV. In mid-gap the formation energy came out at 2.80 eV.", "O₂ is taken as no richer than at 1000 K and 1 bar, and all else is at 0 K. With the Fermi level less than 0.14 eV above the valence-band top its energy is below zero, so it would form until it had pushed the Fermi level back.", "HSE06 often makes so wide a gap too narrow, by a few tenths of an eV or, in the widest, by over 2 eV, so levels may lie further from one edge or both than is given, and one just inside the true gap may be missed. The edges' error also passes into the formation energies of charged states, and of those with a shallow or localised carrier.", "At a charge of +4, some of the holes are in a bond between the host's own O atoms. In r²SCAN the lowest such bond that we found in the perfect crystal, calculated likewise, has its own level (+2/0) 0.00 eV above the valence-band top. The perfect crystal wasn't tried with several such bonds, which may attract each other, so a level at which a second one forms may still be the host's.", "The chemical potentials rest on energies at 0 K in r²SCAN, by our DFT code, of the elements, the host and any competing phases, each relaxed within its symmetry and searched for lower magnetic states in small cells. Those phases were picked from lists of known and predicted crystals by earlier calculations and learned potentials' estimates, so one may have been missed. Unmeasured cells that seem to be only the host with a little of the guest weren't counted.", "The formation energy depends only on the difference between the two chemical potentials, and other pairs may give the same.", "Between the charges +4 and +2 this B's Bader charge changes by only 0.01 e, so the carriers that make that difference probably lie mostly on the host's atoms.", "Between the charges +2 and 0 this B's Bader charge changes by only 0.01 e, so the carriers that make that difference probably lie mostly on the host's atoms."], "on HSE06": ["Our DFT code then relaxed the perfect cell and six of the defect's structures in HSE06, on the same lattice. The perfect cell's atoms moved by up to 0.03 Å, which gained 0.03 eV, and the defect's structures were given the same moves beforehand. The valence-band top and the gap of 5.48 eV are HSE06's by our DFT code for the crystal's own cell, whose atoms were relaxed likewise, but on a k-mesh and with its symmetry kept. That widened the gap by 0.16 eV.", "At each structure's end our DFT code searched for a lower electronic state, with the net spin free. The atoms were held in that search, so it can miss a state that is lower only once they have moved. For the states that count it found none more than 0.03 eV lower.", "As the Fermi level rises through the gap, the defect's charge seems to go from +4 to +2, then 0. (+4/+2) isn't settled: at a charge of +3, its electron might trap itself in so polar a crystal, and no distortion that would trap it was calculated. Whatever that state's energy, the charges +4 and +2 cross 0.84 eV above the valence-band top and 4.64 eV below the conduction-band bottom. The charge of +2 may not be stable at all, since the state at a charge of +3 may lie lower. (+2/0) isn't settled, and came out 1.08 eV above the valence-band top and 4.40 eV below the conduction-band bottom. It takes more than one electron at once (negative U), and there the charge +1 lies 0.40 eV higher. No negative state was found to be stable in the gap.", "Counting from the valence-band top, the study from r²SCAN's energies, in HSE06's gap of 5.32 eV on r²SCAN's structure, has (+4/+2) unsettled at 0.74 eV; (+2/+1) at 0.89 eV; (+1/0) at 0.98 eV. That study's energy at a charge of +1 isn't plain r²SCAN's, whose self-interaction tends to spread a carrier. The trapped hole's energy is taken from its orbital, as calculated in the same structure without that carrier. Not all of that study's levels are settled.", "At a charge of 0, it has 3 O at 1.39 Å, where Al had 6 O at 1.91 Å (of which 3 O are now 2.67 Å away), and lies 0.9 Å off the site.", "The defect's own relaxation in HSE06 gained 0.09 eV at +4, 0.05 eV at +2, 0.04 eV at +1 and 0.02 eV at 0. With self-interaction taken out, the study in r²SCAN traps a hole 0.98 eV from the valence-band top, at a charge of +1. Methods can differ by half an eV or more on such a carrier, even on one structure.", "The following capture's numbers are only for information, and aren't settled, since one of its two states isn't counted as stable. At a charge of +2 the defect can capture an electron from the conduction-band bottom, which frees 4.00 eV. The atoms then move, by 8.5 amu^½ Å in mass-weighted distance, and give 4.10 eV to phonons, which is more than that, so it gives off no light. Of that relaxation, 0.35 eV is the correction for the cell's size, mostly for the ions' polarisation beyond it. The motion and its forces are only those within the cell. Any error in HSE06's gap passes into these energies. So this capture's relaxation probably includes a step from one well to another, which one pair of parabolas doesn't describe, and no phonon energy, Huang–Rhys factor, barrier or width is given. This capture is at the level (+2/+1), 1.48 eV above the valence-band top and 4.00 eV below the conduction-band bottom. That isn't among the levels above, since the state at a charge of +1 misses being stable by 0.40 eV where it comes nearest. In that state, with one unpaired electron and 85% of the atoms' spin on two O, it has 3 O at 1.39 Å, where Al had 6 O at 1.91 Å (of which 3 O are now 2.65 to 2.72 Å away), and lies 0.9 Å off the site.", "These further numbers aren't settled. A state at a charge of +3 isn't counted, since a carrier is held only weakly or loosely, and a distortion that wasn't calculated might trap it. If it is counted, then by HSE06's own states, at +4, +3, +2, +1 and 0, the metastable (+4/+3) lies 0.96 eV above the valence-band top, and the uncounted state at a charge of +3 misses being stable by 0.12 eV.", "HSE06 often makes so wide a gap too narrow, by a few tenths of an eV or, in the widest, by over 2 eV, so levels may lie further from one edge or both than is given, and one just inside the true gap may be missed.", "At a charge of +4 or +2, some of the holes are in a bond between the host's own O atoms. In HSE06 the lowest such bond that we found in the perfect crystal, calculated likewise, has its own level (+2/0) 0.11 eV above the valence-band top. The perfect crystal wasn't tried with several such bonds, which may attract each other, so a level at which a second one forms may still be the host's."], "on DD-RSH-CAM": ["Our DFT code then relaxed the perfect cell and six of the defect's structures in DD-RSH-CAM, on the same lattice. The perfect cell's atoms moved by up to 0.02 Å, which gained 0.02 eV, and the defect's structures were given the same moves beforehand. The valence-band top and the gap of 6.42 eV are DD-RSH-CAM's by our DFT code for the crystal's own cell, whose atoms were relaxed likewise, but on a k-mesh and with its symmetry kept. That widened the gap by 0.10 eV. DD-RSH-CAM's share of exact exchange falls from 100% at short range to 23% at long range, which is the inverse of the crystal's electronic permittivity, and is half way between at 0.3 Å.", "At each structure's end our DFT code searched for a lower electronic state, with the net spin free. The atoms were held in that search, so it can miss a state that is lower only once they have moved. For the states that count it found none more than 0.03 eV lower.", "As the Fermi level rises through the gap, the defect's charge goes from +4 to +2, then 0. (+4/+2) lies 1.61 eV above the valence-band top and 4.80 eV below the conduction-band bottom. It takes more than one electron at once, but there the charge +3 lies 0.02 eV higher, so near that a negative U isn't shown. (+2/0) lies 1.81 eV above the valence-band top and 4.61 eV below the conduction-band bottom. It takes more than one electron at once (negative U), and there the charge +1 lies 0.32 eV higher. No negative state was found to be stable in the gap.", "Counting from the valence-band top, the study from r²SCAN's energies, in HSE06's gap of 5.3 eV, has (+4/+2) unsettled at 0.74 eV; (+2/+1) at 0.89 eV; (+1/0) at 0.98 eV. That puts (+2/+1) 4.43 eV and (+1/0) 4.34 eV below HSE06's conduction-band bottom. That study's energy at a charge of +1 isn't plain r²SCAN's, whose self-interaction tends to spread a carrier. The trapped hole's energy is taken from its orbital, as calculated in the same structure without that carrier. Not all of that study's levels are settled.", "At a charge of 0, it has 3 O at 1.38 Å, where Al had 6 O at 1.90 Å (of which 3 O are now 2.68 to 2.70 Å away), and lies 0.9 Å off the site. At a charge of +4, it has 4 O at 1.44 to 1.55 Å, where Al had 6 O at 1.90 Å (of which 2 O are now 2.32 to 3.04 Å away), and lies 0.6 Å off the site, and one O atom has moved 1.6 Å off its site, and two O have formed a bond of 1.43 Å.", "The defect's own relaxation in DD-RSH-CAM gained 0.15 eV at +4, 0.15 eV at +3, 0.10 eV at +2, 0.09 eV at +1 and 0.06 eV at 0. With self-interaction taken out, the study in r²SCAN traps a hole 0.98 eV from the valence-band top, at a charge of +1. Methods can differ by half an eV or more on such a carrier, even on one structure.", "The following capture's numbers are only for information, and aren't settled, since one of its two states isn't counted as stable. At a charge of +2 the defect can capture an electron from the conduction-band bottom, which frees 4.29 eV. The atoms then move, by 8.6 amu^½ Å in mass-weighted distance, and give 4.27 eV to phonons, so the emission peaks at 0.02 eV. Of that relaxation, 0.35 eV is the correction for the cell's size, mostly for the ions' polarisation beyond it. The motion and its forces are only those within the cell. Any error in DD-RSH-CAM's gap passes into these energies. So this capture's relaxation probably includes a step from one well to another, which one pair of parabolas doesn't describe, and no phonon energy, Huang–Rhys factor, barrier or width is given. This capture is at the level (+2/+1), 2.13 eV above the valence-band top and 4.29 eV below the conduction-band bottom. That isn't among the levels above, since the state at a charge of +1 misses being stable by 0.32 eV where it comes nearest. In that state, with one unpaired electron and 66% of the atoms' spin on one O, it has 3 O at 1.38 Å, where Al had 6 O at 1.90 Å (of which 3 O are now 2.68 to 2.74 Å away), and lies 0.9 Å off the site.", "In the study in r²SCAN, but for the move of the valence-band top to HSE06's, the last hole at a charge of +4 and +2 is bound hardly more deeply, if at all, than one that traps itself in the perfect crystal, which gains 0.36 eV with its self-interaction avoided. So it may belong or pass to the host, and those charges may not be stable. In our tests on oxides of Zn, Cd or main-group metals, DD-RSH-CAM's gap was usually wider than the measured one, in nine of them by 0.7 eV on average. So this gap may be too wide, and levels may lie nearer one edge or both than is given.", "At a charge of +4 or +2, some of the holes are in a bond between the host's own O atoms. In DD-RSH-CAM the lowest such bond that we found in the perfect crystal, calculated likewise, has its own level (+2/0) 0.89 eV above the valence-band top. To move two of the defect's holes into one far away would cost 1.48 eV at +4 (by that bond's energy in the first supercell) and 1.87 eV at +2 (by that bond's energy in the first supercell). The perfect crystal wasn't tried with several such bonds, which may attract each other, so a level at which a second one forms may still be the host's."]}, "run_times": ["HSE06 single point, with a search for lower states, in our DFT code, 2 runs (80 atoms): 320 to 366 s each on 8 vCPUs (AMD EPYC).", "HSE06 relaxation, with a search for lower states, in our DFT code, 7 runs (80 atoms): 497 to 4,159 s each on 8 vCPUs (AMD EPYC, Intel Xeon).", "HSE06 band edges of the host in our DFT code (10 atoms): 9 s on 16 vCPUs (AMD EPYC).", "HSE06 relaxation of the host's own cell in our DFT code (10 atoms): 35 s on 8 vCPUs (Intel Xeon).", "HSE06 band edges of the host in our DFT code (10 atoms): 36 s on 8 vCPUs (Intel Xeon).", "DD-RSH-CAM single point, with a search for lower states, in our DFT code, 2 runs (80 atoms): 539 to 843 s each on 8 vCPUs (AMD EPYC, Intel Xeon).", "DD-RSH-CAM relaxation, with a search for lower states, in our DFT code, 7 runs (80 atoms): 599 to 6,648 s each on 8 vCPUs (AMD EPYC, Intel Xeon).", "DD-RSH-CAM band edges of the host in our DFT code (10 atoms): 19 s on 16 vCPUs (AMD EPYC).", "DD-RSH-CAM relaxation of the host's own cell in our DFT code (10 atoms): 54 s on 8 vCPUs (Intel Xeon).", "DD-RSH-CAM band edges of the host in our DFT code (10 atoms): 38 s on 8 vCPUs (AMD EPYC).", "HSE06 single point of a reference in our DFT code, 2 runs (1 to 12 atoms): 11 to 20 s each on 8 vCPUs (AMD EPYC).", "r²SCAN single point, with a search for lower states, in our DFT code, 5 runs (80 atoms): 48 to 56 s each on 8 vCPUs (AMD EPYC).", "r²SCAN single point of a reference in our DFT code, 2 runs (1 to 12 atoms): 3 to 4 s each on 8 vCPUs (AMD EPYC)."]}